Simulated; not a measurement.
{"fragment": "H2O", "formula": "H2O", "covered_by": "acac*, 4 in the cell, or 2.3 a nm²", "abbreviations": {"acac": "acetylacetonate, C5H7O2"}, "face": "Mo(110)", "about": "Part of a network of reactions for the thermal atomic layer deposition of Mo on itself. The slab was cut from the crystal at rev-vdW-DF2's lattice (a = 3.149 Å), and is 6.7 Å thick, with its lowest 50% of atoms held. In rev-vdW-DF2's tests of this slab with Cl, CO and an adatom, a finer k-mesh than the energies' moved an energy of adsorption by up to 0.03 eV (1.5%), a wider cell (where the site was the same) by 0.02 eV (0.8%), and more held layers by 0.02 eV (0.9%), where the percentages are of those energies' mean size. ", "method": "Plane-wave PAW DFT in our DFT code. rev-vdW-DF2 made the structures and vibrations, from starts that learned potentials proposed, and r²SCAN+rVV10, optB88-vdW and RPBE are single points on those structures. optB88-vdW is close kin to rev-vdW-DF2, so their agreement shows little. RPBE has no dispersion, so it binds large fragments too weakly, to the slab and to each other. A star marks what is adsorbed. Energies are electronic, with no zero-point energy unless they say so. PET-MAD ran with D3 dispersion. The slab is Mo100, with its lowest 50 atoms held, in a cell of 1.75 nm² by 25 Å, with a dipole correction. Its k-mesh is 2×2 shifted for structures and 3×3 for energies, which are extrapolated from a Gaussian smearing of 0.2 eV. Each energy had a search for lower electronic states. rev-vdW-DF2's also tested for a magnet, and the other methods have spin only where it found one. In a bond or a structure the slab's atoms are marked (s) and the layer's (l), and z is from the slab's highest atom under the layer alone. Atoms count as bonded within 1.22 times the sum of their covalent radii plus 0.1 Å, and hollows of different stacking aren't told apart. Wavenumbers are with the slab held still, so by the reduced mass the stretch of a bond to one of its atoms is too low, by up to about half where that atom is much the lighter. The layer is held still too, so the stretch of a heavy atom's bond to one of its light atoms can be several times too low. The layer's copies are spectators, and whatever the equation names is added to them. Every structure has that same count, which stay whole on the slab but are arranged anew, and its energy is taken against the layer alone, as its own search arranged it, which needn't be the lowest way. What is added can squeeze the spectators into the rest of a small cell, which can cost more than on a wide face at this coverage. Only a metal atom that is added, bare or in a complex, may bond to spectators, and not if one of its ligands is their like. Any other bond to one counts as another species, and so as another step. Whether such a layer would form, or last at a process's temperature, isn't tested here.", "the_layer_alone_in_rev-vdW-DF2": {"copies_by_their_bonds": {"C to 1 Mo (×2); C to 2 Mo; O to 2 Mo (×2)": 3, "C to 2 Mo (×3); O to 2 Mo; O to 3 Mo": 1}}, "known_errors": ["Against 9 binding energies of H, O and small molecules on Ru, Rh and Ir, derived from measurements, the mean absolute error was 0.33 eV (29% of the mean size) in rev-vdW-DF2, 0.49 (43%) in r²SCAN+rVV10, 0.33 (29%) in optB88-vdW and 0.29 (25%) in RPBE. In rev-vdW-DF2, all of them were too strong. RPBE's error is mostly that of NH₃ and two alkanes, which it binds too weakly or not at all. In rev-vdW-DF2, 7 differences between them of over 0.2 eV (0.61 on average) were 25% off, and 100% had the right sign. So rev-vdW-DF2 missed our pass mark (0.2 eV and 25%, with differences under 50% off and 85% right in sign). Trends between faces are barely tested. No measured case had a halogen, a precursor or a large ligand, or was on Mo or a compound.", "That check is of clean faces. Among spectators only two values were checked, water's binding among O on Ru and CO's barrier to burning among O on Rh (with 0.44 of a layer, against the measured 0.5), and the mean absolute error was 0.18 eV (20% of the mean size) in rev-vdW-DF2, 0.33 (37%) in r²SCAN+rVV10, 0.18 (21%) in optB88-vdW and 0.27 (30%) in RPBE. These are too few for a pass.", "A lower arrangement may exist. A fragment that is no step's reactant has seldom had such a start.", "Of 161 random states and tops on covered faces, a search twice as long from another seed found one lower by over 0.1 eV for 29 (18%), by 1.12 eV at most, and only a higher one for 25. It found one for 1 of the 2 that had none.", "In 14 random cases with no spin in the narrower cells, VASP's r²SCAN+rVV10 gave the saddles' heights over their two ends within 0.008 eV of this program's on average (1.0% of their mean size), and 0.04 eV at worst."], "search": "The learned potential PET-MAD relaxed 73 starts, and then 32 changes to the lowest. Another learned potential relaxed the lowest again. DFT relaxed 4 of the proposed structures.", "reaction": "H2O(g) → H2O*", "its_energy_eV": {"covered": {"rev-vdW-DF2": -0.81, "r²SCAN+rVV10": -0.97, "optB88-vdW": -0.84, "RPBE": -0.29, "range": "0.68 eV, 93% of their mean size (0.16 eV without RPBE)", "signs": "agree"}, "clean": {"rev-vdW-DF2": -0.68, "r²SCAN+rVV10": -0.79, "optB88-vdW": -0.69, "RPBE": -0.29}}, "rise_from_the_clean_face_eV": {"rev-vdW-DF2": -0.13, "r²SCAN+rVV10": -0.18, "optB88-vdW": -0.15, "RPBE": 0.0, "range": "0.18 eV, 157% of their mean size (0.05 eV without RPBE)", "signs": "too near zero to tell"}, "in_rev-vdW-DF2": {"bonded": "O to 1 Mo", "bonded_on_the_clean_face": "O to 1 Mo", "bonds_to_the_slab_Å": {"O1–Mo(s)": [2.32]}, "own_bonds_Å": {"O1–H2": 0.98, "O1–H3": 1.01}, "bader_charge_e": 0.01, "bader_charges_e": {"O1": -1.16, "H2": 0.56, "H3": 0.61}, "work_function_eV": {"the_layer_alone": 3.74, "with_it": 3.62}, "wavenumbers_cm-1": "118 225 249 416 530 902 1562 3021 3609", "to_the_nearest_spectators_Å": ["H3–O(l) 1.67", "H2–H(l) 2.32", "O1–H(l) 2.44"], "structure_Å": "O1 0.00 0.00 2.26; H2 0.24 -0.90 2.55; H3 0.85 0.54 2.31; Mo(s) -0.30 -0.14 -0.04; O(l) 2.15 1.32 1.60; H(l) 1.66 -2.73 2.66; H(l) -2.03 -0.89 3.29"}, "notes": ["Some of the clean face's values are from a cell of another width."], "run_times": ["a search for a fragment's layers with the learned potential PET-MAD (212 atoms): 4,289 s on 16 vCPUs (AMD EPYC).", "anneals by molecular dynamics, and relaxations with a learned potential, and not DFT (156 atoms): 136 s on one shared H100.", "relaxations with a learned potential, and not DFT, 2 runs (156 to 159 atoms): 2 to 3 s each on one shared H100.", "rev-vdW-DF2 relaxation of a slab in our DFT code, 8 runs (156 to 159 atoms): 395 to 811 s each on 16 vCPUs (AMD EPYC, Intel Xeon).", "a run of our DFT code that needed more memory, 3 runs (156 to 159 atoms): 304 to 588 s each on 16 vCPUs (AMD EPYC, Intel Xeon).", "rev-vdW-DF2 single point on a slab in our DFT code, with a search for lower electronic states, 3 runs (156 to 159 atoms): 294 to 485 s each on 32 vCPUs (AMD EPYC).", "a search for a fragment's poses with the learned potential PET-MAD (103 atoms): 180 s on 16 vCPUs (Intel Xeon).", "a search for a fragment's poses among spectators with the learned potential PET-MAD (159 atoms): 746 s on 16 vCPUs (Intel Xeon).", "r²SCAN+rVV10 single point on a slab in our DFT code, with a search for lower electronic states, 2 runs (156 to 159 atoms): 333 to 420 s each on 16 vCPUs (AMD EPYC).", "optB88-vdW single point on a slab in our DFT code, with a search for lower electronic states, 2 runs (156 to 159 atoms): 174 to 179 s each on 16 vCPUs (AMD EPYC, Intel Xeon).", "RPBE single point on a slab in our DFT code, with a search for lower electronic states, 2 runs (156 to 159 atoms): 141 to 149 s each on 16 vCPUs (AMD EPYC, Intel Xeon).", "rev-vdW-DF2 single point on a slab in our DFT code, with a search for lower electronic states (156 atoms): 78 s on 16 vCPUs (AMD EPYC).", "rev-vdW-DF2 force constants of an adsorbate by finite differences in our DFT code (159 atoms): 863 s on 16 vCPUs (Intel Xeon)."]}